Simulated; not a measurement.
{"formula": "Ba4Bi2N", "space_group": "I4/mmm", "property": "electric field gradients and quadrupole couplings", "method": {"name": "r²SCAN+rVV10", "program": "dft", "known_error": "In our tests on 74 crystals, none a known magnet or with a U, 83 quadrupole couplings lay typically 10% from the measured ones, but small ones can be far off, and in four salts with nearly degenerate d orbitals Fe's Mössbauer splittings were mostly 1.6 to 3 times too large."}, "notes": ["The gradients are for atoms at rest. Vzz is the tensor's principal value of largest size. A coupling is the size of eQVzz/h, for the isotope's tabulated quadrupole moment Q (Stone, IAEA, INDC(NDS)-0833, 2021, and for Bi arXiv:2503.19488). A site's number counts its element's sites in the structure's order. The gradients are calculated with harder PAW data than usual, which can change the gradients at elements other than Bi by about a tenth.", "Spin–orbit coupling is left out, which can move the gradients at and beside Bi. In our tests it moved some heavy elements' by next to nothing, and Bi's in Bi₂Se₃ by over half.", "The gradients are those of the magnetic state, whose order, uneven filling of the orbitals or slight distortion can give a site a gradient or an asymmetry that the structure's symmetry forbids. Where it makes a site's atoms differ, the largest is given. An NQR line leaves out the hyperfine field of that order, which would split it.", "The remaining notes are on the crystal's structure and ground state.", "r²SCAN+rVV10 can give a metal moments that are too large, or that the real one lacks, and can choose the wrong order."], "caution": "Some of these results are doubtful; see the notes after them.", "structure": {"cell": {"a": 5.31, "c": 18.532}, "sites": [["Ba", "4c", 0, 0.5, 0], ["Ba", "4e", 0, 0, 0.1676], ["Bi", "4e", 0, 0, 0.3611], ["N", "2a", 0, 0, 0]], "relaxed_in": "r²SCAN+rVV10", "starting_structure": "a calculated one from the Alexandria database"}, "values": {"sites": {"Ba1": {"Vzz_1e21_V_per_m2": -14.3, "asymmetry": 0.45, "isotope": "137Ba", "quadrupole_coupling_size_MHz": 81.6, "highest_NQR_line_MHz": 42.2}, "Ba2": {"Vzz_1e21_V_per_m2": -5.06, "asymmetry": 0.0, "isotope": "137Ba", "quadrupole_coupling_size_MHz": 28.9, "highest_NQR_line_MHz": 14.4}, "Bi": {"Vzz_1e21_V_per_m2": -10.2, "asymmetry": 0.0, "Vzz_axis": "along c (towards a neighbouring Ba)", "isotope": "209Bi", "quadrupole_coupling_size_MHz": 105, "highest_NQR_line_MHz": 17.4}, "N": {"Vzz_1e21_V_per_m2": -0.51, "asymmetry": 0.0, "isotope": "14N", "quadrupole_coupling_size_MHz": 0.255, "highest_NQR_line_MHz": 0.191}}}, "ground_state": {"method": "r²SCAN+rVV10", "program": "dft", "energy_above_hull_meV_per_atom": 86, "magnetic_order": "ferromagnetic", "kind_of_order_is_decided_in_this_method": false}, "notes_on_the_results": {"notes": ["At Bi, a coarser mesh of k-points changes the gradient by 11%.", "By Löwdin's projections, Bi's p orbital along the axis of Vzz holds 1.32 electrons, and the two across it 1.29 each on average. These counts move charge from anions to cations, so they compare only between sites with like neighbours, and to about 0.03 electron. In our tests an imbalance of under 0.2 electron followed the gradient poorly.", "At Ba1, Ba2 and N, a coarser mesh of k-points may change the gradient by up to a quarter, or by 0.04 × 10²¹ V/m² where it is small.", "The remaining notes are on the crystal's structure and ground state.", "The magnetic order is undecided, since the lowest states are too close to rank with confidence."]}, "run_times": {"this_property": ["r²SCAN+rVV10 single point with electric field gradients, 2 runs (7 atoms, spin-polarised, 800 eV cutoff): 94 s (800 k-points) and 2.1 min (1,728 k-points) on 16 vCPUs (Intel Xeon).", "r²SCAN+rVV10 single point (7 atoms, 392 k-points, spin-polarised): 35 s on 16 vCPUs (Intel Xeon).", "Together these used 68 vCPU-minutes."]}}